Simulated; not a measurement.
{"formula": "Cu2ZrTe3", "space_group": "P2_1/m", "property": "band gap", "method": {"name": "HSE06, without phonons or spin–orbit coupling, but for the values that name the coupling", "program": "dft", "known_error": "In our tests on nine compounds of Cu with an early transition metal, HSE06 was usually too wide, by 0.3 eV on average, and in two such oxides of Ag it was within 0.25."}, "notes": ["HSE06's band edges were sought on its k-mesh, at points where the ground state's bands lie at or near their edges, and where its own levels pointed to a narrower gap. So a place that symmetry doesn't fix is usually taken from those bands, and is only rough.", "The change that spin–orbit coupling makes to the gap is from HSE06 made self-consistent with it.", "Coordinates of k are in the reciprocal axes of the conventional cell.", "The remaining notes are on the crystal's structure and ground state.", "r²SCAN+rVV10 puts Cu's and Ag's filled d levels too high, so such a compound's gap is typically 0.6 to 1.1 eV too narrow, and can close."], "structure": {"cell": {"a": 7.605, "b": 3.981, "c": 10.624, "beta": 104.85}, "sites": [["Cu", "2e", 0.042, 0.25, 0.4301], ["Cu", "2e", 0.5816, 0.25, 0.0864], ["Zr", "2e", 0.2344, 0.25, 0.7052], ["Te", "2e", 0.5922, 0.25, 0.8396], ["Te", "2e", 0.7264, 0.25, 0.4976], ["Te", "2e", 0.9388, 0.25, 0.1724]], "relaxed_in": "r²SCAN+rVV10", "starting_structure": "a calculated one from the Alexandria database"}, "values": {"band_gap_eV": 0.41, "gap_type": "indirect", "valence_top_at": "zone-boundary point k = (0.5, 0, 0)", "conduction_bottom_at": "zone-boundary point k = (0, 0, 0.5)", "least_direct_gap_eV": 0.49, "least_direct_gap_at": "near k = (0.19, 0, −0.4)", "band_gap_with_spin_orbit_eV": 0.4, "least_direct_gap_with_spin_orbit_eV": 0.47}, "ground_state": {"method": "r²SCAN+rVV10", "program": "dft", "energy_above_hull_meV_per_atom": 23, "band_gap_eV": 0.0, "band_gap_with_spin_orbit_eV": 0.0, "magnetic_order": "none"}, "notes_on_the_results": {"notes": ["The remaining notes are on the crystal's structure and ground state.", "The crystal lies 23 meV per atom above another structure of this formula, one from the Materials Project in space group C2/m."]}, "run_times": {"this_property": ["HSE06 single point with band energies, 10 runs (12 atoms): from 19 s (18 k-points, bands at 5 k-points) to 67 s (18 k-points, bands at 10 k-points) on 16 vCPUs, summing to 6.0 min.", "HSE06 single point, 3 runs (12 atoms): from 14 s (18 k-points) to 25 s (48 k-points) on 16 vCPUs (AMD EPYC), summing to 60 s.", "HSE06+SOC single point with band energies, 4 runs (12 atoms, 30 k-points): from 3.3 min (bands at 2 k-points) to 8.1 min (bands at 14 k-points) on 16 vCPUs, summing to 21 min.", "Together these used 7.5 vCPU-hours."]}}